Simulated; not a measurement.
{"formula": "La3AlSi2", "space_group": "Pnma", "property": "plasma frequency and Fermi velocity", "method": {"name": "r²SCAN", "program": "The DFT code and BoltzTraP2 26.3.1", "known_error": "In our tests on 28 metals, its plasma frequencies missed the measured ones by 13% in the median and were mostly too high, most of all in the magnets Fe and FeSn, at 1.7 and 2.6 times the measured."}, "notes": ["BoltzTraP2 interpolated the bands from 656 irreducible k-points. The sums over the Fermi surface are at 300 K, without spin–orbit coupling. The plasma frequency is Drude's, unscreened. All electrons are taken to have one mean free path λ, which isn't calculated. Correlations that make electrons heavier are left out.", "These are the figures of the magnetic order that is given, and can change much with that order.", "The remaining notes are on the crystal's structure and ground state.", "r²SCAN can give a metal moments that are too large, or that the real one lacks, and can choose the wrong order."], "caution": "The crystal's structure or ground state is in some doubt; see the notes after the results.", "values": {"plasma_frequency_eV": 1.24, "rms_fermi_velocity_1e5_m_per_s": 1.61, "resistivity_times_mean_free_path_1e-16_ohm_m2": 55.4, "lowest_plasma_frequency_eV": 0.94, "highest_plasma_frequency_eV": 1.59, "resistivity_times_mean_free_path_along_best_axis_1e-16_ohm_m2": 35.8, "resistivity_times_mean_free_path_along_worst_axis_1e-16_ohm_m2": 84.5}, "structure": {"cell": {"a": 12.278, "b": 4.293, "c": 12.354}, "sites": [["La", "4c", 0.0629, 0.25, 0.1145], ["La", "4c", 0.1899, 0.25, 0.7962], ["La", "4c", 0.3803, 0.25, 0.0622], ["Al", "4c", 0.1374, 0.25, 0.3653], ["Si", "4c", 0.3035, 0.25, 0.4846], ["Si", "4c", 0.4613, 0.25, 0.8179]], "relaxed_in": "r²SCAN", "starting_structure": "a calculated one from the Alexandria database"}, "ground_state": {"method": "r²SCAN", "program": "dft", "energy_above_hull_meV_per_atom": 32, "magnetic_order": "antiferromagnetic", "kind_of_order_is_decided_in_this_method": false}, "notes_on_the_results": {"notes": ["The plasma frequency is 1.59 eV along b, 1.10 along c and 0.94 along a, with a root mean square of 1.24. On their own k-mesh, these sums have 0.62 states per eV and atom at the Fermi level.", "The resistivity times λ is 35.8 × 10⁻¹⁶ Ω m² along b, 69.7 along c and 84.5 along a, with a harmonic mean of 55.4.", "The remaining notes are on the crystal's structure and ground state.", "The magnetic order is undecided, since the lowest states are too close to rank with confidence."]}, "run_times": {"this_property": ["r²SCAN single point with band energies, 8 runs (24 atoms, 144 k-points, spin-polarised): from 1.7 min (bands at 40 k-points) to 3.5 min (bands at 320 k-points) on 16 vCPUs (AMD EPYC), summing to 22 min.", "BoltzTraP2, band interpolation and Boltzmann transport, 4 runs (24 atoms, 20 bands): from 3 s (40 irreducible k-points) to 7 s (656 irreducible k-points) on 4 vCPUs (AMD EPYC), summing to 19 s.", "Together these used 5.9 vCPU-hours."]}}